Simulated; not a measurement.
{"formula": "Pt3In", "space_group": "Pm-3m", "property": "surface energy and work function", "of": {"face": "(1 1 1)", "termination": "Pt3In, with Pt3In at 2.32 Å beneath it as cut"}, "method": {"name": "r²SCAN on a slab", "program": "dft", "known_error": "In our r²SCAN tests, work functions were 0.2 eV too low on average and up to 0.7 (37 faces of 16 crystals), and five elements' mean surface energies within 21% of measurement; compounds' are untested."}, "notes": ["The surface stress is rough: in our test on one face of a metal, it went from 0.8 to 1.9 N/m with the mesh and the thickness.", "The cut breaks 21.5 Pt–In (2.84 Å) and 21.5 Pt–Pt (2.84 Å) bonds per nm², for the two new faces together.", "The slab is bare and stoichiometric. A learned potential (PET-OMat) chose its cut and starting positions, from which r²SCAN relaxed it. A reconstruction may have been missed, and no other thickness was tried.", "The values leave out spin–orbit coupling."], "caution": "The crystal's structure or ground state is in some doubt; see the notes after the results.", "structure": {"cell": {"a": 4.014}, "sites": [["Pt", "3c", 0, 0.5, 0.5], ["In", "1a", 0, 0, 0]], "relaxed_in": "r²SCAN", "starting_structure": "a measured one from the Crystallography Open Database", "slab": {"atoms": 28, "thickness_A": 16.2, "surface_cell": {"a": 5.68, "b": 5.68, "gamma": 60.0}}}, "values": {"surface_energy_J_per_m2": 1.42, "work_function_eV": 4.9, "tensile_surface_stress_averaged_over_directions_N_per_m": 2.6, "outer_atoms_move_out_from_slab_middle_A": {"Pt": -0.09, "In": 0.14}}, "ground_state": {"method": "r²SCAN", "program": "dft", "energy_above_hull_meV_per_atom": 0, "magnetic_order": "none"}, "notes_on_the_results": {"notes": ["The remaining notes are on the crystal's structure and ground state.", "Learned potentials relaxed some other structures of this formula and put them higher, and DFT didn't calculate them, so one may still be lower."]}, "run_times": {"this_property": ["The learned potential PET-OMat, first guess at the structure, which DFT may not use (4 atoms): 6 s on 4 vCPUs (AMD EPYC).", "The learned potential PET-OMat, screening and relaxations of candidate slabs, 3 runs (at most 112 atoms): from 21 s (1 face) to 82 s (8 faces) on 16 vCPUs, summing to 2.2 min.", "r²SCAN relaxation in a fixed cell, 5 runs (cell with vacuum, 4 steps): from 34 s (16 atoms, 81 k-points) to 7.3 min (48 atoms, 35 k-points) on 16 vCPUs (AMD EPYC), summing to 18 min.", "r²SCAN single point, 4 runs (cell with vacuum): from 24 s (28 atoms, 100 k-points) to 2.3 min (48 atoms, 70 k-points) on 16 vCPUs (AMD EPYC), summing to 6.5 min.", "r²SCAN single point, 5 runs: from 8 s (4 atoms, 3,332 k-points) to 1.9 min (8 atoms, 1,610 k-points) on 4 vCPUs (AMD EPYC), summing to 3.9 min.", "Together these used 7.4 vCPU-hours.", "These runs were for 5 cuts of its faces together."]}}